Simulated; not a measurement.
{"formula": "La3PdZn2", "space_group": "P4/mmm", "property": "relaxed structure and formation energy", "method": {"name": "r²SCAN", "program": "dft", "known_error": "On alloys and other crystals with few anions or none in our tests, it missed measured formation enthalpies by 0.05 eV per atom and volumes by 1.5% on average. Its competing phases and elements may have used any of our builds. Put on one zero, their energies agreed within 0.13 meV per atom in nine of ten, but about one magnetic run in fifty ended in another state."}, "notes": ["A learned potential took the relaxation's first steps, and DFT finished it. No distortion of lower symmetry was looked for, except any that an order of spins or orbitals brings, so the crystal may be unstable against one.", "The hull is built from a list of measured and predicted phases of these elements, in the same method. Most of those were relaxed by a learned potential and then loosely by DFT, which in a few left the potential's cell as it was.", "In our tests the cohesive energies of 22 transition metals missed by 0.4 eV per atom on average, and a compound carries its elements' errors in proportion.", "The states at the Fermi level are averaged over about 0.1 eV.", "A label such as La1 counts that element's sites, in the structure's order.", "The formation energy is relative to double hcp La, fcc Pd (ferromagnetic in r²SCAN, unlike the real metal; the moments lower that metal by about 10 meV per Pd atom) and hcp Zn.", "Our list of phases has no other structure of this formula, so none was compared."], "caution": "Some of these results are doubtful; see the notes after them.", "values": {"formation_energy_eV_per_atom": -0.476, "energy_above_hull_meV_per_atom": 24, "cohesive_energy_eV_per_atom": 3.62, "band_gap_eV": 0.0, "states_at_fermi_level_per_eV_per_atom": 0.77, "unenhanced_sommerfeld_coefficient_mJ_per_K2_per_mol_of_atoms": 1.81, "density_g_per_cm3": 7.0, "volume_Å3_per_atom": 25.86, "magnetic_order": "ferromagnetic", "kind_of_order_is_decided_in_this_method": false, "net_moment_μB_per_formula_unit": 0.16, "dimensions_of_bonding": 3, "is_polar": false, "nearest_neighbours_Å": {"La–Pd": 3.19, "La–Zn": 3.22}, "neighbours": {"La1": "8 Zn at 3.22 Å and 6 La (2 at 3.74 and 4 at 3.75 Å)", "La2": "4 Pd at 3.19 Å, 4 Zn at 3.27 Å and 6 La (1 at 3.53, 1 at 3.74 and 4 at 3.75 Å)", "Pd": "8 La at 3.19 Å [cube]", "Zn": "8 La (4 at 3.22 and 4 at 3.27 Å)"}, "shortest_distances_of_other_pairs_Å": {"Zn–Zn": 3.66, "Pd–Zn": 3.68, "Pd–Pd": 3.75}, "lowest_mixture_of_other_formulas": [{"formula": "LaZn", "space_group": "Pm-3m", "share_of_atoms": 0.667, "formation_energy_eV_per_atom": -0.329, "structure_is_from": "the Materials Project"}, {"formula": "LaPd", "space_group": "Cmcm", "share_of_atoms": 0.333, "formation_energy_eV_per_atom": -0.844, "structure_is_from": "the Materials Project"}], "energy_above_that_mixture_meV_per_atom": 24}, "structure": {"cell": {"a": 3.752, "c": 11.024}, "sites": [["La", "1a", 0, 0, 0], ["La", "2g", 0, 0, 0.3397], ["Pd", "1d", 0.5, 0.5, 0.5], ["Zn", "2h", 0.5, 0.5, 0.1659]], "relaxed_in": "r²SCAN", "before_relaxation": {"source": "a calculated one from the Alexandria database", "space_group": "P4/mmm", "cell": {"a": 3.765, "c": 11.037}, "sites": [["La", "1a", 0, 0, 0], ["La", "2g", 0, 0, 0.3402], ["Pd", "1d", 0.5, 0.5, 0.5], ["Zn", "2h", 0.5, 0.5, 0.1659]]}}, "notes_on_the_results": {"notes": ["The relaxed crystal is itself among the listed phases, one from Alexandria.", "The magnetic order is undecided, since the lowest states are too close to rank with confidence. DFT often gives a metal weak moments that the real one lacks, so this one's may not be real."]}, "run_times": {"relaxation_and_ground_state": ["The learned potential PET-MAD, first guess at the structure, which DFT may not use (6 atoms): 15 s on 4 vCPUs (AMD EPYC).", "r²SCAN single point, 11 runs: from 8 s (6 atoms, 196 k-points, light settings) to 32 s (6 atoms, 588 k-points, spin-polarised) on 4 vCPUs (AMD EPYC), summing to 3.2 min.", "r²SCAN relaxation (6 atoms, 256 k-points, spin-polarised, 4 steps): 11 s on 16 vCPUs (AMD EPYC).", "r²SCAN single point with band energies (6 atoms, 588 k-points, bands at 149 k-points, spin-polarised): 18 s on 16 vCPUs (AMD EPYC).", "Together these used 21 vCPU-minutes."]}}